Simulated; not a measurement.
{"formula": "Ca5Zr3F22", "space_group": "P2_12_12", "property": "piezoelectric response", "method": {"name": "r²SCAN, from the Berry phases and stresses of strained cells, the Born charges and the vibrations at Γ, at 0 K", "program": "dft", "known_error": "In our tests of r²SCAN on three crystals like wurtzite, d₃₃ was 2 to 20% from the measured one, and a soft crystal's coefficients, or those whose electrons' and atoms' parts largely cancel, can be much further off."}, "notes": ["The coefficients are the independent ones of one domain, in Voigt's notation, with x along a and y in the plane of a and b. e is for a held strain, and d for a free crystal. Both change sign in the inverted crystal.", "The remaining notes are on the crystal's structure and ground state.", "The gap of a halide in r²SCAN is typically 25 to 35% too narrow, by our tests."], "structure": {"cell": {"a": 7.387, "b": 9.993, "c": 9.893}, "sites": [["Ca", "2a", 0, 0, 0.0183], ["Ca", "2a", 0, 0, 0.4621], ["Ca", "2b", 0, 0.5, 0.9409], ["Ca", "4c", 0.2366, 0.2885, 0.2475], ["Zr", "2b", 0, 0.5, 0.5392], ["Zr", "4c", 0.2475, 0.2123, 0.7772], ["F", "4c", 0.0037, 0.1971, 0.8788], ["F", "4c", 0.0167, 0.6552, 0.1204], ["F", "4c", 0.0574, 0.8506, 0.2904], ["F", "4c", 0.0647, 0.1528, 0.6291], ["F", "4c", 0.0818, 0.6165, 0.3709], ["F", "4c", 0.0887, 0.3905, 0.7139], ["F", "4c", 0.2166, 0.0093, 0.8296], ["F", "4c", 0.2215, 0.6111, 0.605], ["F", "4c", 0.2254, 0.3939, 0.4684], ["F", "4c", 0.2385, 0.1127, 0.1053], ["F", "4c", 0.2409, 0.8515, 0.0671]], "relaxed_in": "r²SCAN", "starting_structure": "a measured one from the Crystallography Open Database"}, "values": {"largest_longitudinal_e_C_per_m2": 0.04, "largest_longitudinal_d_pC_per_N": 0.7, "largest_shear_d_pC_per_N": 3.6, "size_of_hydrostatic_d_pC_per_N": 0.0, "largest_longitudinal_g_mV_m_per_N": 6.7, "largest_thickness_coupling_k2_percent": 0.0, "largest_shear_thickness_coupling_k2_percent": 0.1, "largest_clamped_film_e31f_C_per_m2": 0.12, "largest_harvesting_figure_GPa": 0.16, "e_C_per_m2": {"e14": -0.04, "e25": 0.12, "e36": 0.02}, "d_pC_per_N": {"d14": -0.7, "d25": 3.6, "d36": 0.5}, "elastic_constants_GPa": {"C11": 169, "C12": 63.9, "C13": 73.3, "C22": 147, "C23": 66.1, "C33": 114, "C44": 67.5, "C55": 32.4, "C66": 41.1}}, "ground_state": {"method": "r²SCAN", "program": "dft", "energy_above_hull_meV_per_atom": 0, "magnetic_order": "none"}, "notes_on_the_results": {"notes": ["The longitudinal e is largest in size along (x, y, z) = (0.58, 0.58, 0.58), at +0.04 C/m². Of that, 0.00 comes from the electrons with the atoms held, and +0.04 from the atoms' shifts.", "A plate's most nearly longitudinal thickness vibration has a coupling k² of under 0.1%, however the plate is cut. A shear thickness vibration's k² is up to 0.1%, with the normal along (x, y, z) = (0.00, 0.69, 0.72). Its motion is along (x, y, z) = (1.00, 0.00, 0.00), with an e of 0.07 C/m² in size and a stiffness at zero field of 36.6 GPa. The static permittivity along that normal is 10.0.", "In a film that its substrate holds in the plane, the transverse coefficient e₃₁,f, which is the charge on its faces for a stretch in the plane, is up to 0.12 C/m² in size, with the film's normal along (x, y, z) = (0.31, 0.93, 0.21). With that normal, e₃₁,f is −0.12 C/m² for a stretch along (x, y, z) = (0.72, −0.08, −0.69), against +0.10 for one across that. Of the −0.12, 0.00 comes from the electrons with the atoms held, and −0.12 from the atoms' shifts, to which the vibration at 230 cm⁻¹ (58% F and 41% Ca, by kinetic energy) gives −0.08. The harvesting figure e₃₁,f²/ε is up to 0.16 GPa, with the normal along b, where the film's relative permittivity is 9.6.", "In size, the largest longitudinal d is 0.7 pC/N, along (x, y, z) = (0.58, 0.58, 0.58). The largest voltage coefficient g of a plate with electrodes on its faces, which is d over the free crystal's permittivity, both along its normal, is 6.7 mV m/N, along (x, y, z) = (0.54, 0.60, 0.59). The largest shear coefficient of any cut is 3.6 pC/N in size, with the field along b, and the shear in the plane normal to the field. The crystal isn't polar, so an equal pressure on all sides gives no polarisation."]}, "run_times": {"this_property": ["r²SCAN DFPT Γ-point phonons, permittivity and Born charges with their ground state (60 atoms, 3×3×3 k-mesh, further k-points of its own for the field's response): 12 min on 16 vCPUs (Intel Xeon).", "r²SCAN single point with Berry-phase polarisation, 7 runs (60 atoms, 36 k-points): 34 to 69 s each on 16 vCPUs (Intel Xeon), summing to 5.2 min.", "Together these used 4.5 vCPU-hours."]}}